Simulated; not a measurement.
{"formula": "C10H12S4", "space_group": "P-1", "property": "refractive index and optical absorption", "method": {"name": "r²SCAN+rVV10 by independent particles, moved to HSE06's gap, without excitons, local fields, phonons or spin–orbit coupling", "program": "dft", "known_error": "In our tests on three crystals of molecules or rare-gas atoms the refractive index was 6 to 9% too high, partly because their relaxed cells are denser than the measured ones."}, "notes": ["Local fields, which are strong in a molecule or a molecular ion, would lower the index most along its bonds, and can halve the birefringence.", "The onsets rest on HSE06's gap, which is too narrow in such crystals, and leave out excitons, which lower a real edge and so take back much of that error, or reverse it. In our two tests, that gap lay 0.3 and 0.4 eV above the measured edge of absorption.", "Coordinates of k are in the reciprocal axes of the conventional cell."], "caution": "The crystal's structure or ground state is in some doubt; see the notes after the results.", "values": {"refractive_index_at_long_wavelengths": 1.94, "electronic_permittivity": 3.76, "refractive_index_at_589_nm": 2.03, "refractive_index_at_589_nm_by_polarisation": {"at 26° from c": 1.68, "at 6° from b": 2.14, "at 37° from a": 2.24}, "birefringence_at_long_wavelengths": 0.449, "birefringence_at_589_nm": 0.56, "abbe_number": null, "onset_of_direct_absorption_at_1_per_μm_eV": 2.61, "onset_above_band_gap_eV": 0.2, "onset_of_direct_absorption_at_10_per_μm_eV": 3.33, "direct_absorption_at_589_nm_per_μm": 0, "efficiency_of_an_ideal_solar_cell_0.5_μm_thick_by_direct_absorption_percent": 8.1}, "structure": {"cell": {"a": 5.945, "b": 6.604, "c": 7.619, "alpha": 106.43, "beta": 102.83, "gamma": 97.73}, "sites": [["C", "2i", 0.0064, 0.0695, 0.2575], ["C", "2i", 0.0444, 0.1428, 0.7671], ["C", "2i", 0.1569, 0.7988, 0.8098], ["C", "2i", 0.2726, 0.2984, 0.8735], ["C", "2i", 0.3935, 0.9908, 0.4401], ["H", "2i", 0.1126, 0.749, 0.9255], ["H", "2i", 0.1489, 0.6537, 0.6935], ["H", "2i", 0.2541, 0.4189, 0.9992], ["H", "2i", 0.3385, 0.8901, 0.8604], ["H", "2i", 0.3345, 0.3847, 0.7844], ["H", "2i", 0.4085, 0.2158, 0.9213], ["S", "2i", 0.1862, 0.7462, 0.3299], ["S", "2i", 0.2972, 0.2095, 0.3818]], "relaxed_in": "r²SCAN+rVV10", "starting_structure": "a measured one from the Crystallography Open Database"}, "ground_state": {"method": "r²SCAN+rVV10", "program": "dft", "energy_above_hull_meV_per_atom": 149, "magnetic_order": "none"}, "notes_on_the_results": {"notes": ["Every transition is moved up by 0.84 eV, which makes the least direct gap 2.56 eV, as in HSE06. The band gap in HSE06 is 2.42 eV, and without phonons nothing is absorbed between the two.", "The transition across r²SCAN+rVV10's least direct gap, at a point near k = (0.02, 0.22, −0.17), is weak: its Kane energy 2|p|²/m is 0.05 eV, as a mean over polarisations. The first transition at that point whose mean Kane energy is 1 eV or more lies 0.76 eV higher.", "Some polarisation reaches 1 per μm at 2.56 eV, and at 3.52 eV all of them do, a spread of 0.96 eV. The first polarisation lies at 44° from c and the last at 17° from c, 48° apart. In between, the strongest absorption falls back to 0.78 per μm, at 3.25 eV.", "Up to 10 eV, the mean ε₂, smoothed by 0.1 eV, has 5 peaks, of which the lowest in energy and the most prominent are 3.6 at 3.6 eV, 1.7 at 5.6 eV, 3.8 at 6.9 eV and 3.0 at 8.0 eV.", "The mean index rises by 0.1278 from 656 to 486 nm, for an Abbe number of 8.1, which doesn't count, since the crystal absorbs at or near those wavelengths.", "Sunlight (AM1.5G) offers 7.3 mA/cm² above the band gap of 2.42 eV, of which a film 500 nm thick on a mirror, with no reflection at its front, absorbs 4.2 by direct transitions. With only the radiative loss of a perfect absorber with that gap, a film's efficiency would be 8.1%.", "The remaining notes are on the crystal's structure and ground state.", "Its volume ends 5% smaller than in the measured structure from which it began. The calculation leaves out thermal and zero-point expansion.", "In our tests on crystals of molecules, so narrow a gap in r²SCAN+rVV10 was typically 25 to 40% narrower than HSE06's, which may itself be too narrow."]}, "run_times": {"this_property": ["HSE06 single point with band energies (26 atoms, 45 k-points, bands at 8 k-points): 22 s on 16 vCPUs (AMD EPYC).", "r²SCAN+rVV10 single point with independent-particle optics (26 atoms, 80 k-points, 104 bands, k·p interpolation between the k-points): 20 s on 16 vCPUs (AMD EPYC).", "r²SCAN+rVV10 single point with independent-particle optics (26 atoms, 80 k-points, 1 k-point for the optics, 35 empty bands): 14 s on 16 vCPUs (AMD EPYC).", "Together these used 15 vCPU-minutes."]}}